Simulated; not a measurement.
{"formula": "Ba3ZnNp2O9", "space_group": "P-3m1", "property": "magnetic ground state among collinear orders", "method": {"name": "r²SCAN", "program": "dft", "known_error": "On compounds of Ce, Yb and the actinides in our tests, it told rightly whether a magnet has a net moment or is an antiferromagnet in 29 of 41, and gave moments to 30 of 43 that have no magnetic order."}, "notes": ["The moments are spins alone, and a site's is that within a sphere whose radius is about 0.4 of its atom's shortest bond.", "A label such as O1 counts that element's sites, in the structure's order.", "The values with spin–orbit coupling rest on a further run, with no atom moved and the spins started along c. All the others leave it out. A small change in an actinide's spin doesn't show that the coupling matters little.", "A partly filled 5f shell has several states in r²SCAN, and a calculation can end in one that is up to 0.1 eV per atom above the lowest, with another gap and another ranking of the magnetic orders.", "The moments on neptunium are the spins alone, without the orbital moment, which opposes the spin and is usually as large or larger. The real moments on neptunium, and their order, may be quite different, or they may vanish.", "r²SCAN puts the filled 5f levels of neptunium too high and the empty ones too low, so the real gap may be much wider than r²SCAN's, as it was by 1.5 to 2 eV in our tests of three dioxides.", "With spin–orbit coupling a gap in r²SCAN is usually too narrow, so it needn't be nearer the real one than the gap without."], "caution": "Some of these results are doubtful; see the notes after them.", "values": {"magnetic_order": "antiferromagnetic", "kind_of_order_is_decided_in_this_method": true, "net_moment_μB_per_formula_unit": 0.0, "site_moments_μB": {"Np": [1.77, -1.77], "O1": [0.05, -0.05, 0.0], "O2": [0.04, -0.04]}, "with_spin_orbit": {"sizes_of_spin_moments_μB": {"Np": 1.63}}, "without_it_on_the_same_k_points": {"sizes_of_spin_moments_μB": {"Np": 1.77}}, "list_of_orders_from_another_structure_or_filling": [{"order": "spins opposed in 1/3 of the Np–Np pairs at 4.34 Å, 2/3 at 5.93 Å and 4/5 at 7.41 Å", "energy_meV_per_magnetic_atom": -172}, {"order": "spins opposed in 1/3 of the Np–Np pairs at 4.34 Å, 1/3 at 5.93 Å and 2/5 at 7.41 Å", "energy_meV_per_magnetic_atom": -172}, {"order": "the ground state's order (spins opposed in 1/3 of the Np–Np pairs at 4.34 Å, 2/3 at 5.93 Å and all at 7.41 Å)", "energy_meV_per_magnetic_atom": -171}, {"order": "spins opposed in 2/3 of the Np–Np pairs at 4.34 Å, 2/3 at 5.93 Å and none at 7.41 Å", "energy_meV_per_magnetic_atom": -171}, {"order": "parallel spins", "energy_meV_per_magnetic_atom": 0}, {"order": "spins opposed in all of the Np–Np pairs at 4.34 Å, none at 5.93 Å and all at 7.41 Å", "energy_meV_per_magnetic_atom": 104}]}, "structure": {"cell": {"a": 6.014, "c": 7.414}, "sites": [["Ba", "1a", 0, 0, 0], ["Ba", "2d", "1/3", "2/3", 0.3477], ["Zn", "1b", 0, 0, 0.5], ["Np", "2d", "1/3", "2/3", 0.8228], ["O", "3e", 0.5, 0, 0], ["O", "6i", 0.1672, 0.8328, 0.6663]], "relaxed_in": "r²SCAN", "starting_structure": "a calculated one from the Alexandria database"}, "ground_state": {"method": "r²SCAN", "program": "dft", "energy_above_hull_meV_per_atom": 37}, "notes_on_the_results": {"notes": ["By their coarse meshes of k-points, the list's energies can be several meV off.", "Spins are opposed in 1/3 of the Np–Np pairs at 4.35 Å and in 2/3 at 5.91 Å. The spins form alternating (011) layers, 4.3 Å apart. The pairs that O bridges at over 140° are Np–O–Np at 4.35 Å (180°), 1/3 opposed.", "This is the lowest state found from 15 collinear starts. The list's distances and energies, per Np, are from rougher runs with fewer k-points, on the structure to which parallel spins first relaxed. With the two compared states relaxed and with the full k-points, this state lies 1.8 meV per Np below parallel spins. The order that is lowest in the list has no final run to set against this one, so the pattern of the opposed spins is in doubt. The list leaves out further states, from −171 up. In the list, the states at 0 and +104 are metals.", "The starting structure's symmetry leaves electrons in a partly filled degenerate level, which this order's lower symmetry splits. Parallel spins weren't found with the same distortion, so the small difference between the two may hold more than a coupling of the spins.", "Spin–orbit coupling, which the search of orders leaves out, splits an f shell's levels by itself, so the real crystal may gain nothing by distorting.", "In its magnetic order, a distortion strains the crystal by up to 0.6% and shifts atoms by up to 0.02 Å, which is averaged out in the structure that is given.", "The list is from before parallel spins gained 175 meV per Np, so its differences hold much of that gain, and aren't couplings of the spins."]}}